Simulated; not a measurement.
{"material": "amorphous Sc₀.₉Al₀.₁O₁.₅ on monolayer MoS₂", "family": "amorphous insulators on monolayer channels", "design": {"channel": "MoS2", "host": "Sc", "guest": "Al", "share": 0.1, "nitrogen": 0}, "what": "one periodic stack of amorphous Sc₀.₉Al₀.₁O₁.₅ and monolayer MoS₂, with two interfaces", "formula": "Al5Mo12Sc43H8O76S24", "method": "A stack is periodic, with one perfect trigonal prismatic sheet of 12 formula units between the two faces of a film of the insulator. The film was melted and quenched alone by the learned potential PET-MAD, with every mass set to 25 u, and four hydrogens on each face, which extra anions balance (two H₂O in an oxide). Restraints kept it within 21 Å, the anions apart, and each hydrogen on an anion near its face. That potential, with D3's dispersion, laid the sheet on the film and set the stack's height. Then r²SCAN+rVV10 relaxed its atoms for up to about eight steps at Γ, and r²SCAN at one other k-point lined up the sheet and the film's middle by the potentials at their atoms. The insulator's edges are medians over 6 cells of the glass alone, which PET-MAD quenched and r²SCAN relaxed. They are from PBE0 with 1/ε∞ of exact exchange, in one snapshot of PET-MAD's zero-point and 300 K vibrations. The sheet is cut from the 2H crystal, as r²SCAN+rVV10 relaxes that. Its edges are the free sheet's in HSE06, each moved as spin–orbit coupling moves r²SCAN's. The code is our DFT code, but for the crystal, the spin–orbit shifts and the glass's ε∞, which are VASP's.", "check_against_measurements": {"summary": "This method failed its check, against 20 barriers for holes by photoemission on MoS₂ and WS₂ of one or more layers. A change of insulator was 1.31 eV off (root mean square), where 0.5 was allowed and predicting no change gives 1.28. The values were 1.0 eV off, and the worst, one each of TiO₂ and ZnO, 2.5 eV. Three changes of channel on silica were 0.95 eV off, against 0.57. Six conduction edges by internal photoemission were from 0.4 eV too low to 1.4 eV too high. These figures are from before hydrogen was tethered to the anions in the melt. The channel's gap, which the barrier for electrons subtracts, is unchecked, as are the density, the permittivity and the bonds.", "properties": {}}, "caveats": ["The barriers rest on the dipoles of the film's faces, which the potential and the assumed amount of hydrogen set, and the standard errors leave that out. The potential feels no long-range field, and nothing keeps a film unpolarised. So a stack's barriers are for the film's middle, between faces whose own can differ by 2 eV. An insulator that is grown on a sheet may meet it quite differently, and its screening of the sheet's gap isn't included.", "A stack has a gap if r²SCAN gives it over 0.3 eV at its one k-point. The others are averaged in, and the mean is unsound if they are the majority.", "By our own rule, a cell is partly crystallised if its cations' strongest Bragg peak is over half a perfect crystal's. Glassy ones have 0.15 to 0.4 of it, and some lie between.", "The hybrid's gaps of these glasses can miss those of real films by about 2 eV either way. Silica's is 9.9 eV against a measured 8.9 (Afanas'ev and Stesmans, 2000).", "The quick quench leaves defects in some films, such as molecules of water, or silicon with under four anions."], "this_stack": {"electron_barrier_ev": 2.419, "hole_barrier_ev": 1.452, "r2scan_gap_at_one_k_point_ev": 2.103}, "mean_of_all_stacks": {"electron_barrier_ev": 2.825, "hole_barrier_ev": 1.046, "percent_with_a_gap": 100.0}, "partly_crystallised": false, "strongest_bragg_peak_of_the_cations": 0.236, "closest_pair_across_without_hydrogen": {"atoms": "S–O", "angstrom": 2.9}, "hydrogens_on_no_anion": 0, "quench_ps": 14.4, "structure_from_learned_potential": {"lattice_angstrom": [[11.0, 0.0, 0.0], [-5.5, 9.526, 0.0], [0.0, 0.0, 24.897]], "sites_fractional": [["Mo", 0.17, 0.6712, 0.0588], ["S", 0.8363, 0.338, 0.9969], ["S", 0.8363, 0.339, 0.1221], ["Mo", 0.3372, 0.006, 0.059], ["S", 0.0031, 0.6716, 0.9969], ["S", 0.0034, 0.671, 0.1215], ["Mo", 0.1702, 0.172, 0.0598], ["S", 0.8372, 0.8392, 0.9973], ["S", 0.8359, 0.8373, 0.1216], ["Mo", 0.3371, 0.5049, 0.0588], ["S", 0.0041, 0.1738, 0.9983], ["S", 0.0037, 0.1733, 0.1226], ["Mo", 0.5048, 0.839, 0.0588], ["S", 0.1694, 0.5043, 0.9965], ["S", 0.1699, 0.5048, 0.1211], ["Mo", 0.5038, 0.338, 0.0591], ["S", 0.17, 0.0056, 0.997], ["S", 0.1705, 0.005, 0.1218], ["Mo", 0.67, 0.6708, 0.0585], ["S", 0.3367, 0.3374, 0.9967], ["S", 0.3379, 0.3396, 0.1216], ["Mo", 0.8368, 0.0061, 0.06], ["S", 0.504, 0.672, 0.9962], ["S", 0.5051, 0.6719, 0.1206], ["Mo", 0.6702, 0.172, 0.0596], ["S", 0.3373, 0.8391, 0.9965], ["S", 0.3373, 0.8396, 0.1205], ["Mo", 0.8362, 0.5042, 0.0592], ["S", 0.5041, 0.1717, 0.9968], ["S", 0.5033, 0.1721, 0.1216], ["Mo", 0.0039, 0.8382, 0.0594], ["S", 0.6701, 0.504, 0.9965], ["S", 0.67, 0.5052, 0.1212], ["Mo", 0.0025, 0.3389, 0.0596], ["S", 0.672, 0.0071, 0.9971], ["S", 0.6692, 0.005, 0.1221], ["Sc", 0.8923, 0.1626, 0.7047], ["O", 0.5642, 0.848, 0.4001], ["O", 0.339, 0.6624, 0.6839], ["O", 0.8987, 0.5029, 0.8145], ["O", 0.0325, 0.5397, 0.71], ["Sc", 0.5013, 0.5048, 0.3652], ["O", 0.2097, 0.5844, 0.7902], ["O", 0.9336, 0.9911, 0.6899], ["O", 0.5514, 0.8452, 0.5908], ["O", 0.2428, 0.1026, 0.7714], ["Sc", 0.0364, 0.5669, 0.3237], ["Sc", 0.4178, 0.8293, 0.5345], ["O", 0.29, 0.7745, 0.4386], ["Sc", 0.7112, 0.3163, 0.8024], ["Sc", 0.5822, 0.4188, 0.5963], ["Sc", 0.3872, 0.6137, 0.759], ["O", 0.4259, 0.2292, 0.5696], ["O", 0.728, 0.1349, 0.2633], ["Sc", 0.7429, 0.8383, 0.4194], ["Sc", 0.8347, 0.6639, 0.5117], ["Sc", 0.5612, 0.2024, 0.5145], ["O", 0.5547, 0.1165, 0.8149], ["Sc", 0.7343, 0.7949, 0.5947], ["O", 0.8177, 0.2854, 0.74], ["O", 0.9221, 0.8826, 0.3821], ["Al", 0.2984, 0.5983, 0.2817], ["O", 0.0099, 0.5731, 0.6049], ["O", 0.8611, 0.3927, 0.2957], ["Sc", 0.9294, 0.2523, 0.2982], ["O", 0.7245, 0.451, 0.5335], ["O", 0.0804, 0.2899, 0.4487], ["Sc", 0.0878, 0.0687, 0.3865], ["O", 0.1053, 0.8136, 0.6749], ["O", 0.1066, 0.2873, 0.6708], ["O", 0.091, 0.0547, 0.4663], ["O", 0.4966, 0.0667, 0.3635], ["O", 0.2182, 0.1196, 0.6729], ["O", 0.0676, 0.734, 0.3764], ["Sc", 0.3274, 0.0703, 0.6223], ["Sc", 0.5931, 0.4794, 0.7217], ["O", 0.3212, 0.8805, 0.5934], ["O", 0.0532, 0.2422, 0.7716], ["Sc", 0.5806, 0.9437, 0.8049], ["O", 0.2505, 0.5248, 0.5876], ["O", 0.8493, 0.5895, 0.4301], ["Sc", 0.6827, 0.2444, 0.6743], ["Al", 0.4857, 0.5429, 0.5005], ["Sc", 0.1606, 0.3973, 0.5219], ["O", 0.465, 0.0762, 0.6766], ["O", 0.3962, 0.1552, 0.4668], ["Al", 0.6835, 0.4353, 0.4289], ["Sc", 0.2775, 0.8688, 0.3646], ["Sc", 0.0614, 0.1019, 0.6233], ["O", 0.3997, 0.4416, 0.7561], ["O", 0.661, 0.4963, 0.8125], ["O", 0.1024, 0.2123, 0.5542], ["O", 0.7163, 0.4458, 0.6562], ["O", 0.8931, 0.2982, 0.6333], ["Al", 0.4062, 0.7119, 0.4246], ["O", 0.134, 0.4457, 0.2978], ["Sc", 0.9352, 0.0656, 0.5038], ["Sc", 0.1918, 0.7253, 0.7392], ["O", 0.1515, 0.0033, 0.5764], ["Sc", 0.2305, 0.2642, 0.7301], ["O", 0.6851, 0.0488, 0.6657], ["Sc", 0.0098, 0.4204, 0.7848], ["Sc", 0.63, 0.0483, 0.4194], ["O", 0.7686, 0.0205, 0.7669], ["O", 0.2596, 0.7196, 0.3139], ["Sc", 0.7198, 0.0765, 0.5816], ["O", 0.3568, 0.5612, 0.3888], ["Sc", 0.1737, 0.377, 0.3774], ["O", 0.0346, 0.4722, 0.3937], ["O", 0.035, 0.1883, 0.3411], ["O", 0.4608, 0.435, 0.6546], ["Sc", 0.914, 0.6171, 0.6685], ["Sc", 0.0761, 0.9403, 0.7341], ["O", 0.5731, 0.5907, 0.564], ["Sc", 0.0674, 0.6362, 0.4476], ["Sc", 0.2527, 0.1726, 0.5147], ["O", 0.9011, 0.6521, 0.3028], ["O", 0.5572, 0.0144, 0.5041], ["O", 0.8028, 0.659, 0.7281], ["O", 0.6054, 0.9097, 0.8784], ["O", 0.7889, 0.2, 0.3693], ["Al", 0.8833, 0.7093, 0.3684], ["Sc", 0.8666, 0.3915, 0.5631], ["O", 0.5755, 0.2925, 0.739], ["O", 0.4396, 0.6755, 0.4906], ["O", 0.0162, 0.471, 0.5004], ["Sc", 0.4365, 0.5933, 0.6285], ["O", 0.5741, 0.7572, 0.7785], ["O", 0.8712, 0.2514, 0.8431], ["O", 0.3318, 0.3857, 0.5059], ["Sc", 0.4177, 0.0906, 0.7579], ["Sc", 0.905, 0.2986, 0.4435], ["Sc", 0.9259, 0.0826, 0.8231], ["Sc", 0.7541, 0.837, 0.7337], ["O", 0.0403, 0.7415, 0.5085], ["Sc", 0.4044, 0.1857, 0.3893], ["Sc", 0.0987, 0.4673, 0.6464], ["O", 0.7858, 0.8146, 0.4983], ["O", 0.9093, 0.8852, 0.7916], ["O", 0.6536, 0.2201, 0.5888], ["O", 0.5973, 0.3666, 0.364], ["Sc", 0.0966, 0.7941, 0.5843], ["O", 0.3389, 0.6516, 0.2158], ["O", 0.8575, 0.0014, 0.5833], ["O", 0.5772, 0.5054, 0.4518], ["O", 0.4371, 0.5555, 0.2915], ["O", 0.8085, 0.0435, 0.441], ["O", 0.8743, 0.7244, 0.5959], ["O", 0.0854, 0.7893, 0.7813], ["O", 0.8533, 0.2123, 0.5242], ["O", 0.6336, 0.7287, 0.6662], ["Sc", 0.6742, 0.2435, 0.3227], ["O", 0.696, 0.6655, 0.3671], ["O", 0.4035, 0.8856, 0.7486], ["Sc", 0.4752, 0.8954, 0.6657], ["O", 0.3146, 0.3037, 0.3766], ["O", 0.6923, 0.2834, 0.4496], ["Sc", 0.8828, 0.6769, 0.8028], ["O", 0.2315, 0.0216, 0.3602], ["O", 0.9747, 0.0563, 0.8933], ["H", 0.4882, 0.5758, 0.2582], ["H", 0.6739, 0.0351, 0.2578], ["H", 0.8212, 0.5975, 0.2804], ["H", 0.3178, 0.7203, 0.2021], ["H", 0.9281, 0.9811, 0.9186], ["H", 0.8797, 0.2702, 0.8812], ["H", 0.5932, 0.8265, 0.8957], ["H", 0.5773, 0.4823, 0.8303]]}, "structure_after_r2scan": {"lattice_angstrom": [[11.0, 0.0, 0.0], [-5.5, 9.526, 0.0], [0.0, 0.0, 24.897]], "sites_fractional": [["Mo", 0.1935, 0.7444, 0.0407], ["S", 0.8595, 0.4105, 0.9785], ["S", 0.8608, 0.412, 0.1041], ["Mo", 0.361, 0.0778, 0.0419], ["S", 0.0265, 0.7446, 0.978], ["S", 0.0272, 0.7445, 0.1036], ["Mo", 0.1934, 0.2445, 0.0412], ["S", 0.8592, 0.9104, 0.979], ["S", 0.8604, 0.9115, 0.1041], ["Mo", 0.3599, 0.5777, 0.0411], ["S", 0.0267, 0.2443, 0.9784], ["S", 0.0268, 0.2446, 0.104], ["Mo", 0.5275, 0.9114, 0.0412], ["S", 0.1932, 0.5772, 0.978], ["S", 0.1927, 0.5777, 0.1032], ["Mo", 0.5265, 0.411, 0.0415], ["S", 0.1963, 0.0784, 0.9795], ["S", 0.1933, 0.0778, 0.1042], ["Mo", 0.6932, 0.7442, 0.0417], ["S", 0.3601, 0.4109, 0.9784], ["S", 0.3598, 0.4117, 0.1041], ["Mo", 0.8602, 0.0782, 0.0412], ["S", 0.527, 0.7444, 0.9786], ["S", 0.5264, 0.7442, 0.104], ["Mo", 0.6935, 0.2447, 0.0419], ["S", 0.3612, 0.9119, 0.9784], ["S", 0.3603, 0.9098, 0.1041], ["Mo", 0.8602, 0.578, 0.0411], ["S", 0.5272, 0.2444, 0.9789], ["S", 0.527, 0.2449, 0.1046], ["Mo", 0.027, 0.9113, 0.0412], ["S", 0.6932, 0.5778, 0.9786], ["S", 0.6937, 0.5776, 0.1041], ["Mo", 0.0266, 0.4109, 0.0412], ["S", 0.6938, 0.0794, 0.9788], ["S", 0.6937, 0.0777, 0.1043], ["Sc", 0.882, 0.143, 0.7085], ["O", 0.5562, 0.8279, 0.4058], ["O", 0.3275, 0.639, 0.6891], ["O", 0.8864, 0.4814, 0.8191], ["O", 0.0227, 0.5181, 0.7158], ["Sc", 0.4933, 0.485, 0.3698], ["O", 0.1989, 0.5621, 0.7955], ["O", 0.9215, 0.9661, 0.6947], ["O", 0.5391, 0.8204, 0.5956], ["O", 0.2319, 0.0779, 0.7772], ["Sc", 0.0287, 0.547, 0.3283], ["Sc", 0.4063, 0.8069, 0.5395], ["O", 0.2826, 0.7541, 0.4432], ["Sc", 0.7, 0.2943, 0.8083], ["Sc", 0.5737, 0.3981, 0.6016], ["Sc", 0.3768, 0.5932, 0.7643], ["O", 0.417, 0.2069, 0.5762], ["O", 0.7183, 0.1121, 0.2699], ["Sc", 0.7352, 0.8174, 0.4245], ["Sc", 0.8261, 0.6424, 0.5171], ["Sc", 0.5539, 0.1834, 0.5198], ["O", 0.5459, 0.0909, 0.8217], ["Sc", 0.7262, 0.7743, 0.6006], ["O", 0.8046, 0.2636, 0.7451], ["O", 0.9154, 0.8619, 0.3878], ["Al", 0.2878, 0.5761, 0.2837], ["O", 0.0007, 0.5521, 0.6109], ["O", 0.8516, 0.372, 0.3014], ["Sc", 0.9184, 0.2303, 0.3055], ["O", 0.7161, 0.4303, 0.5386], ["O", 0.0727, 0.2681, 0.4537], ["Sc", 0.0801, 0.0493, 0.3923], ["O", 0.0946, 0.7914, 0.6813], ["O", 0.0979, 0.2666, 0.676], ["O", 0.0838, 0.0339, 0.4723], ["O", 0.4892, 0.0461, 0.3694], ["O", 0.2061, 0.0982, 0.6791], ["O", 0.0612, 0.7134, 0.3809], ["Sc", 0.3156, 0.0484, 0.6289], ["Sc", 0.5811, 0.4551, 0.7274], ["O", 0.3125, 0.8595, 0.5997], ["O", 0.0324, 0.2164, 0.7758], ["Sc", 0.5792, 0.925, 0.8091], ["O", 0.2417, 0.5062, 0.5922], ["O", 0.8427, 0.5695, 0.435], ["Sc", 0.6704, 0.2212, 0.6797], ["Al", 0.4784, 0.5228, 0.5055], ["Sc", 0.1544, 0.3774, 0.5265], ["O", 0.4534, 0.0536, 0.6829], ["O", 0.3887, 0.1361, 0.4727], ["Al", 0.6762, 0.4157, 0.4338], ["Sc", 0.2708, 0.8484, 0.3688], ["Sc", 0.0519, 0.082, 0.6288], ["O", 0.3865, 0.4195, 0.7604], ["O", 0.6486, 0.4754, 0.8182], ["O", 0.0939, 0.1922, 0.5594], ["O", 0.7052, 0.4231, 0.6626], ["O", 0.8852, 0.2791, 0.6393], ["Al", 0.3987, 0.6913, 0.4299], ["O", 0.1255, 0.4249, 0.3026], ["Sc", 0.9272, 0.045, 0.509], ["Sc", 0.1803, 0.7044, 0.7454], ["O", 0.1412, 0.9819, 0.5824], ["Sc", 0.214, 0.2397, 0.7378], ["O", 0.6731, 0.0281, 0.6684], ["Sc", 0.9984, 0.3986, 0.7898], ["Sc", 0.6229, 0.0283, 0.4252], ["O", 0.7531, 0.9985, 0.767], ["O", 0.2523, 0.6991, 0.3167], ["Sc", 0.7064, 0.0522, 0.5851], ["O", 0.3502, 0.5406, 0.3947], ["Sc", 0.1662, 0.3576, 0.3823], ["O", 0.0276, 0.4513, 0.3984], ["O", 0.0273, 0.168, 0.3468], ["O", 0.4552, 0.418, 0.6595], ["Sc", 0.9028, 0.5937, 0.6746], ["Sc", 0.0633, 0.918, 0.7399], ["O", 0.5662, 0.5717, 0.5691], ["Sc", 0.06, 0.6163, 0.4526], ["Sc", 0.2447, 0.1513, 0.5209], ["O", 0.8917, 0.6301, 0.3081], ["O", 0.5491, 0.9937, 0.5105], ["O", 0.7908, 0.6369, 0.7339], ["O", 0.7035, 0.9399, 0.8729], ["O", 0.7815, 0.1811, 0.3749], ["Al", 0.8763, 0.6892, 0.3737], ["Sc", 0.8589, 0.3701, 0.5687], ["O", 0.5627, 0.2683, 0.7456], ["O", 0.431, 0.6543, 0.4959], ["O", 0.0092, 0.4501, 0.5054], ["Sc", 0.4274, 0.5734, 0.6327], ["O", 0.563, 0.7359, 0.787], ["O", 0.8591, 0.2335, 0.848], ["O", 0.3255, 0.365, 0.5117], ["Sc", 0.4068, 0.066, 0.7645], ["Sc", 0.8977, 0.2789, 0.4487], ["Sc", 0.9035, 0.0582, 0.8312], ["Sc", 0.7432, 0.8148, 0.7389], ["O", 0.0322, 0.7184, 0.5147], ["Sc", 0.3964, 0.1655, 0.3949], ["Sc", 0.0924, 0.4489, 0.6521], ["O", 0.7785, 0.7938, 0.5033], ["O", 0.8947, 0.8634, 0.7985], ["O", 0.6459, 0.2006, 0.594], ["O", 0.5897, 0.3465, 0.3691], ["Sc", 0.0865, 0.7722, 0.5906], ["O", 0.3273, 0.6214, 0.2168], ["O", 0.8475, 0.9808, 0.5881], ["O", 0.5701, 0.4856, 0.457], ["O", 0.4293, 0.5385, 0.2959], ["O", 0.8012, 0.0231, 0.446], ["O", 0.8645, 0.7016, 0.6018], ["O", 0.0723, 0.7671, 0.7874], ["O", 0.8442, 0.1916, 0.5291], ["O", 0.6221, 0.7106, 0.672], ["Sc", 0.6649, 0.2232, 0.3283], ["O", 0.6885, 0.6445, 0.3725], ["O", 0.3951, 0.8625, 0.7543], ["Sc", 0.4642, 0.8737, 0.67], ["O", 0.3074, 0.2835, 0.3818], ["O", 0.6841, 0.2635, 0.4548], ["Sc", 0.8695, 0.6548, 0.809], ["O", 0.2238, 0.0006, 0.3666], ["O", 0.0293, 0.0754, 0.8891], ["H", 0.4851, 0.564, 0.2636], ["H", 0.6644, 0.0115, 0.2672], ["H", 0.8098, 0.57, 0.2875], ["H", 0.3003, 0.6832, 0.2004], ["H", 0.0642, 0.0117, 0.8941], ["H", 0.8645, 0.2545, 0.8859], ["H", 0.6931, 0.8566, 0.8899], ["H", 0.5662, 0.4636, 0.8365]]}, "definitions": "The barrier for holes is the channel's valence edge less the insulator's, and that for electrons is the insulator's conduction edge less the channel's. By our own rule, the glass's valence edge passes over one filled level for every 20 anions, which in oxides usually puts it 0.2 to 0.7 eV under the highest, and with nitrogen can put it further. Its conduction edge passes over up to as many empty levels that are spread over fewer than ten atoms.", "run_times": ["r²SCAN and HSE06 on the channel in our DFT code, 2 runs (3 to 12 atoms): 8 to 30 s each on 16 vCPUs (AMD EPYC, Intel Xeon).", "melt, quench and vibrations of the glass with PET-MAD, 6 runs (105 atoms): 1,690 to 1,758 s each on 4 vCPUs (AMD EPYC).", "r²SCAN relaxation of the glass in our DFT code, 6 runs (105 atoms): 90 to 302 s each on 16 vCPUs (AMD EPYC, Intel Xeon).", "levels of the glass in our DFT code, once with HSE06 and twice with dielectric-dependent PBE0, 6 runs (105 atoms): 228 to 776 s each on 16 vCPUs (AMD EPYC, Intel Xeon).", "melt and quench of the film with PET-MAD, 16 runs (132 atoms): 1,525 to 1,993 s each on 4 vCPUs (AMD EPYC).", "relaxation of the sheet on the film with PET-MAD and D3, 16 runs (168 atoms): 398 to 735 s each on 4 vCPUs (AMD EPYC).", "r²SCAN+rVV10 relaxation of the stack in our DFT code, 16 runs (168 atoms): 62 to 226 s each on 16 vCPUs (AMD EPYC, Intel Xeon)."]}